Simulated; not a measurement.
{"material": "amorphous Si₈₀B₂₀ oxynitride with 29% N", "nominal_atomic_percent": {"B": 7.52, "N": 18.1, "O": 44.3, "Si": 30.08}, "how_its_cells_were_made": "The learned potential PET-MAD-S 1.6 cooled 6 melts of about 102 atoms (starting temperature 4300 to 4500 K) at 120 K/ps, with its pressure corrected to DFT's, to 45% of their starting temperature, and then to 300 K in a few ps. VASP, in r²SCAN+rVV10 without spin, then relaxed each glass's atoms and volume at 0 K. Springs kept the hot anions from pairing. So fast a quench leaves more disorder than a real glass has, and the composition may really crystallise or unmix.", "caution": "Some of these results are doubtful; see the notes after them.", "cell": "Number 3 of 6. One cell's values scatter about the glass's.", "atoms_in_the_cell": {"B": 8, "N": 18, "O": 45, "Si": 30}, "structure": {"method": "A learned potential's quench, last relaxed in r²SCAN+rVV10 by our DFT code.", "cubic_cell_side_angstrom": 10.937, "positions_angstrom": {"B": [[7.3, 4.33, 7.1], [3.56, 4.55, 1.03], [7.7, 10.32, 0.38], [0.94, 5.98, 10.56], [9.91, 10.42, 9.79], [8.11, 8.57, 9.65], [8.12, 3.52, 9.46], [2.27, 2.83, 1.9]], "N": [[2.17, 10.42, 3.06], [3.96, 5.73, 1.37], [2.97, 3.34, 0.72], [7.44, 7.31, 9.26], [4.92, 0.24, 2.78], [9.45, 9.0, 9.39], [1.46, 6.21, 6.0], [9.32, 3.25, 1.75], [10.62, 0.84, 2.5], [9.78, 6.58, 7.86], [7.17, 9.2, 10.58], [3.37, 7.91, 7.06], [0.87, 1.0, 5.09], [9.21, 1.58, 6.2], [8.98, 10.88, 0.02], [7.03, 3.51, 6.1], [0.39, 10.61, 10.7], [7.83, 4.47, 8.44]], "O": [[7.18, 5.85, 6.81], [4.43, 3.13, 9.53], [9.91, 9.89, 6.47], [6.69, 6.73, 4.39], [3.03, 4.61, 7.16], [2.23, 7.96, 1.07], [6.57, 0.91, 5.7], [5.29, 1.12, 0.02], [0.97, 3.12, 2.06], [6.54, 8.91, 2.9], [2.6, 1.94, 7.1], [7.12, 10.9, 1.46], [3.54, 0.81, 5.01], [7.32, 4.77, 2.54], [4.12, 8.68, 2.37], [2.11, 10.23, 6.68], [4.65, 9.22, 4.81], [4.61, 7.64, 10.46], [4.52, 5.99, 5.73], [0.13, 7.04, 10.23], [8.83, 5.59, 0.53], [7.67, 10.65, 7.64], [5.77, 1.37, 8.29], [6.43, 2.48, 1.85], [0.52, 3.27, 6.67], [10.16, 7.48, 5.41], [1.81, 3.5, 9.06], [10.01, 0.38, 8.65], [8.48, 7.17, 2.62], [2.53, 1.24, 9.9], [9.38, 3.5, 10.0], [8.24, 8.94, 4.68], [2.28, 6.12, 10.28], [6.02, 7.96, 6.59], [2.96, 2.15, 2.83], [7.94, 2.34, 3.87], [4.99, 10.21, 7.19], [0.71, 8.14, 7.78], [6.56, 6.74, 0.89], [7.14, 2.73, 10.0], [2.34, 9.57, 9.16], [10.72, 9.57, 3.98], [10.44, 3.08, 4.25], [0.37, 4.87, 0.21], [3.0, 10.36, 0.61]], "Si": [[8.15, 6.15, 8.23], [9.19, 0.19, 7.27], [5.13, 9.52, 3.29], [6.03, 6.54, 5.83], [5.67, 2.09, 9.7], [6.25, 7.7, 10.56], [6.24, 0.31, 7.18], [2.05, 10.7, 10.29], [10.45, 7.74, 8.95], [3.34, 6.91, 0.36], [7.52, 7.92, 3.68], [2.91, 2.8, 10.02], [5.89, 0.98, 1.54], [4.69, 8.84, 6.4], [9.77, 9.01, 5.15], [2.19, 8.97, 7.68], [3.03, 6.15, 6.5], [9.79, 4.29, 0.41], [10.53, 2.58, 2.72], [2.3, 0.77, 6.03], [1.97, 3.42, 7.44], [7.66, 2.14, 5.48], [10.31, 0.26, 0.94], [10.7, 2.25, 5.63], [7.72, 3.2, 2.52], [3.41, 0.71, 3.4], [7.78, 6.05, 1.66], [0.64, 10.9, 3.7], [2.76, 9.31, 1.81], [0.1, 6.82, 6.59]]}}, "density": {"method": "The volume that VASP's r²SCAN+rVV10 gave after the learned potential's quench.", "known_error": "It was 4% from the measured density (root mean square) in 45 oxide glasses and dense films.", "g_per_cm3": 2.41}, "thermal_conductivity": {"method": "Calculated by the harmonic theory of Allen and Feldman, in r²SCAN+rVV10 without spin, by our plane-wave PAW DFT code. That relaxed the cell's atoms again at its volume, to 0.003 eV/Å, and found its force constants by perturbation theory, at 500 eV and Γ. They were interpolated to 4×4×4 wavevectors, with the long-ranged forces of the Born charges. A mode's diffusivity sums its couplings to the others by the heat flux, and we gave that sum's delta function a Gaussian's standard deviation of 1.7 meV, which is four spacings of the lower half of the modes. The modes have Bose–Einstein statistics, and the structure is frozen at every temperature. Anharmonicity, the long free paths of sound waves, any electrons' heat and a film's interfaces are left out.", "known_error": "It usually reads low, and it failed its check on films. For about 55 bulk oxide glasses at room temperature, it gave a median 0.8 of the measured value, and 0.65 to 1.1 for eight in ten. About a quarter of those were measured as diffusivities, which we multiplied by our own heat capacities. For 19 oxide and nitride films the median was 0.8 too, but that range was 0.5 to 1.6, and it predicted the changes between one laboratory's films no better than assuming none. In–Zn and In–Ga–Zn oxides read 0.45 to 0.75, and no oxide of Hf or Zr could be checked. Other temperatures are nearly unchecked, and the cold values can be much lower still, as Si₃N₄'s was at 100 K.", "at_300_k_w_per_m_k": 0.99, "along_x_y_and_z_at_300_k_w_per_m_k": [1.03, 0.908, 1.03], "by_temperature_w_per_m_k": {"100 K": 0.446, "150 K": 0.65, "200 K": 0.798, "250 K": 0.907, "300 K": 0.99, "400 K": 1.1, "500 K": 1.18, "600 K": 1.22}}, "dielectric_response": {"method": "Perturbation theory in r²SCAN+rVV10 by our DFT code, on a shifted 2×2×2 mesh, with the ions' part from the harmonic modes at Γ. One soft mode can dominate that part in a cell.", "known_error": "These weren't themselves checked against measurements. In 356 oxide cells both constants were a median 2% above those of a method in VASP, whose static constant erred by about 25% against measured oxides. That one was 1.6 to 1.8 times too high for five of nine films with much La or Zr, and only 0.4 to 0.6 of the four highest measured constants, those of Nb₂O₅, SrTa₂O₆, LaLuO₃ and a bismuth borate.", "electronic_dielectric_constant": 2.64, "static_dielectric_constant": 4.87, "mean_born_charges_e": {"B": 2.03, "N": -1.97, "O": -1.73, "Si": 3.24}}, "notes_on_the_results": {"caution": ["In this cell, as last relaxed in r²SCAN+rVV10 by our DFT code, boron has only two neighbours within 2 Å at 1 of 8 sites. The learned potential's fast quench often leaves such atoms, which a real glass needn't have. In r²SCAN+rVV10, cells with them typically have a harmonic mode at 1,800 to 2,100 cm⁻¹, which cells without them lack."]}, "run_times": ["r²SCAN+rVV10 relaxation, perturbation theory with a field and Allen–Feldman sums in our DFT code (101 atoms): 441 s on 16 vCPUs (AMD EPYC)."]}